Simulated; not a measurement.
{"formula": "K2TiTeO6", "space_group": "R3", "property": "Bader charges", "method": {"name": "r²SCAN, with Bader's analysis of the density", "program": "our DFT code", "known_error": "In our tests on over 100 crystals, our DFT code's and VASP's mean charges of an element differed by 0.01 e in the median, and by about 0.3 e at most, in perchlorates, where our DFT code's match a calculation with all the electrons."}, "notes": ["A Bader charge is not an oxidation state: in a salt it's usually smaller, and in an alloy it also counts how the atoms share the space.", "Our own script averages the atoms' charges, and gives any maximum of the density on a bond between two like atoms of a non-metal or metalloid to those atoms.", "The values leave out spin–orbit coupling.", "The remaining notes are on the crystal's structure and ground state.", "The gap in r²SCAN is typically 20 to 30% too narrow, by our tests."], "values": {"mean_charges_e": {"K": 0.87, "Ti": 2.34, "Te": 3.38, "O": -1.24}, "mean_basin_volumes_Å3": {"K": 18.4, "Ti": 7.1, "Te": 8.9, "O": 15.6}}, "structure": {"cell": {"a": 5.314, "c": 18.07}, "sites": [["K", "3a", 0, 0, 0], ["K", "3a", 0, 0, 0.2816], ["Ti", "3a", 0, 0, 0.4779], ["Te", "3a", 0, 0, 0.8022], ["O", "9b", -0.0003, 0.407, 0.0771], ["O", "9b", 0.074, 0.7296, 0.5334]], "relaxed_in": "r²SCAN", "starting_structure": "a calculated one, made by putting other elements into a structure from the Materials Project or the Crystallography Open Database and relaxing it with the learned potential PET-OMat"}, "ground_state": {"method": "r²SCAN", "program": "our DFT code", "energy_above_hull_meV_per_atom": 0, "magnetic_order": "none"}, "run_times": {"this_property": ["Our DFT code, r²SCAN single point with Bader charges (10 atoms, 245 k-points): 16 s on 4 vCPUs (Intel Xeon)."]}}